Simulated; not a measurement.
{"formula": "AlTiN2", "space_group": "P4/mmm", "property": "barrier to an atom's migration", "of": {"atom": "N", "mechanism": "vacancy", "path": "the easiest"}, "method": {"name": "r²SCAN in a supercell, on paths from nudged elastic bands in the learned potential PET-MAD", "program": "The DFT code, with UPET 0.3.1 and ASE 3.30 for the paths"}, "notes": ["The barrier is the least energy, above the lowest form of one isolated vacancy, at which the hops that were found join into an endless path. The energy to make the vacancy, its binding to other defects, and zero-point motion are left out.", "The supercell has 64 atoms and repeats every 8.4 Å, with the crystal's lattice held. The vacancy is neutral, since the crystal is a metal.", "The potential's own values and the size corrections come from structures that the learned potential PET-MAD relaxed and DFT didn't. The potential was trained on r²SCAN.", "Each energy has its own size correction, for the strain between the defect and its periodic copies, which the potential finds in a cell of 256 atoms.", "An element's sites are numbered in the order in which the structure lists them.", "Fixed settings of the search for hops, unless a run says otherwise: BFGS relaxes the defect's forms to 0.015 eV/Å or for 150 steps, whichever comes first. A band starts with 5 to 9 images between its ends, and has springs of 1 eV/Å² and the improved tangent. FIRE moves it to 0.3 eV/Å or for 25 steps, and then, with its top image climbing and looser limits for the others, to 0.04 eV/Å or for 80 steps. A band that passes a resting place is split there. A top image that hasn't settled is then moved on its own, by BFGS. A hop is given up if its ends relax to other places, if over 0.12 eV/Å is left on its top image, or if an atom jumps over 2.2 Å between images. In a larger cell BFGS relaxes each form and saddle to 0.01 eV/Å or for 110 steps, with a saddle kept from moving along its band. Any band still running 120 minutes into the search is stopped, and so is any relaxation at 180 minutes.", "Fixed settings of DFT's correction of a hop: it takes up to 10 quasi-Newton steps, which start from the potential's force constants and move no atom over 0.2 Å. They end once the next is predicted to change the energy by under 0.02 eV, or 0.06 after the last that is allowed, and that change is added. A saddle whose first forces reach 0.15 eV/Å (rms) is also tested by a step off it, if any step is left."], "caution": "Some of these results are doubtful; see the notes after them.", "structure": {"cell": {"a": 2.927, "c": 4.204}, "sites": [["Al", "1a", 0, 0, 0], ["Ti", "1d", 0.5, 0.5, 0.5], ["N", "1b", 0, 0, 0.5], ["N", "1c", 0.5, 0.5, 0]], "relaxed_in": "r²SCAN", "starting_structure": "an ordered model of a disordered alloy, made by putting other elements into a structure from the Materials Project or the Crystallography Open Database and relaxing it with the learned potential PET-OMat"}, "values": {"barrier_eV": 2.62, "path_crosses_the_crystal": "in the ab plane", "hops_calculated_in_DFT": [{"between": "N2 and N2", "length_Å": 2.93, "direction": "along a", "saddle_above_the_lowest_form_eV": 2.62}], "neighbours_of_the_moving_atom": {"at_the_limiting_saddle": "2 Al at 1.83 Å and 2 Ti at 2.06 Å", "nearest_other_atom_there": "N at 2.69 Å", "nearest_Al_there_had_they_not_moved": "1.57 Å", "nearest_Al_when_it_is_on_its_lattice_site": "4 at 2.07 Å"}, "size_correction_in_the_barrier_eV": -0.14, "by_the_learned_potential_alone": {"barrier_eV": 3.19, "energies_along_the_limiting_hop_without_size_correction_eV": [0.22, 0.62, 2.29, 3.32, 3.3, 3.31, 2.3, 0.61, 0.22], "limiting_hop_bows_by_Å": 0.0}}, "ground_state": {"method": "r²SCAN", "program": "dft", "energy_above_hull_meV_per_atom": 267, "magnetic_order": "none"}, "notes_on_the_results": {"notes": ["As the potential relaxes it, without DFT, the vacancy is lowest at N1. It is 0.21 eV higher at N2.", "On the potential's vacancy and saddle, r²SCAN found forces of 0.32 eV/Å (rms). Relaxing them in r²SCAN moved atoms by up to 0.20 Å. That took 1 step for the vacancy and 4 steps for the saddle.", "Joining hops into one network in all three directions takes 4.32 eV, by a calculation that rests partly on structures which only the potential relaxed.", "The potential's own barrier is rough, as any over 3 eV is, since a potential learns few cells that are so squeezed.", "In the supercell the potential has 3.32 eV for the saddle that limits its own easiest path, and on the same structures, with no atom moved, a second potential, PET-OMat, has 2.66 eV.", "The search follows a limited number of forms and hops, and can miss a lower path. Of 7 candidate hops, 2 were followed to a saddle.", "The remaining notes are on the crystal's structure and ground state.", "Another structure of this formula, one from the Materials Project in space group R-3m, lies 50 meV per atom below the crystal."]}, "run_times": {"this_property": ["The learned potential PET-MAD, relaxations and nudged elastic bands for a vacancy's hops (63 atoms, at least 2 paths, minima and saddles relaxed again with 255 atoms): 2.3 min on 16 vCPUs (Intel Xeon).", "The learned potential PET-MAD, finite-difference Hessian to precondition DFT's steps, 2 runs (63 atoms): 38 to 56 s each on 4 vCPUs.", "r²SCAN single point, 8 runs (63 atoms, 96 k-points): 19 to 81 s each on 16 vCPUs (AMD EPYC), summing to 5.2 min.", "Together these used 2.1 vCPU-hours."]}}